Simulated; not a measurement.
{"formula": "MgIn2GeN4", "space_group": "I-42m", "property": "Seebeck coefficient against doping and temperature", "of": {"carriers": "electrons"}, "method": {"name": "Boltzmann equation at a constant relaxation time, on HSE06's bands with spin–orbit coupling, as our own script fitted them to its levels and r²SCAN's", "program": "The DFT code and BoltzTraP2 26.3.1", "known_error": "In our only tests with gaps over 1 eV in r²SCAN, on three oxides and TiCoSb, whose gaps reach 2.2 eV, it fell short of all 14 measured coefficients, typically by a third."}, "notes": ["BoltzTraP2 interpolated the bands from 145 k-points that symmetry leaves distinct, and misses further points near the edges by about 1 meV.", "Each mass is that of one parabolic band with as many electrons and the same conductivity or Seebeck coefficient.", "The values without an axis are for grains of all orientations side by side.", "While one sign of carrier conducts, the coefficient depends on how the relaxation time changes with energy, and not on its length. The second set of values has scattering in proportion to the density of states, which in doped crystals missed measurements by more, nearly always falling short, and sometimes had the wrong sign.", "The highest power factor is sought among the dopings of 10¹⁷ to 10²¹ per cm³ that give the coefficient the carriers' own sign, and leave the Fermi level within 0.5 eV of the gap.", "Doping only moves the Fermi level in the static crystal's bands, which is crude at 10²¹ per cm³. Phonon drag and polarons are left out, and whether the crystal can be so doped or so heated isn't calculated.", "The remaining notes are on the crystal's structure and ground state.", "The gap in r²SCAN is typically 20 to 30% too narrow, by our tests."], "caution": "Some of these results are doubtful; see the notes after them.", "structure": {"cell": {"a": 4.838, "c": 9.295}, "sites": [["Mg", "2a", 0, 0, 0], ["In", "4d", 0, 0.5, 0.25], ["Ge", "2b", 0, 0, 0.5], ["N", "8i", 0.2295, 0.2295, 0.3891]], "relaxed_in": "r²SCAN", "starting_structure": "a calculated one from the Alexandria database"}, "values": {"net_doping_per_cm3": [1e+18, 1e+19, 1e+20, 1e+21], "seebeck_coefficient_microvolt_per_K": {"300 K": [-268, -103, -27, null], "600 K": [-358, -174, -54, null], "900 K": [-414, -223, -80, null]}, "seebeck_coefficient_with_scattering_by_density_of_states_microvolt_per_K": {"300 K": [-219, -68, -11, null], "600 K": [-305, -126, -23, null], "900 K": [-357, -169, -38, null]}, "seebeck_coefficient_by_axis_microvolt_per_K": {"a": {"300 K": [-268, -102, -27, null], "600 K": [-358, -173, -53, null], "900 K": [-413, -222, -79, null]}, "c": {"300 K": [-269, -104, -28, null], "600 K": [-360, -175, -55, null], "900 K": [-415, -225, -81, null]}}, "conductivity_over_relaxation_time_1e18_per_ohm_m_s": {"300 K": [0.16, 1.5, 12, null], "600 K": [0.15, 1.5, 12, null], "900 K": [0.14, 1.4, 12, null]}, "conductivity_over_relaxation_time_by_axis_1e18_per_ohm_m_s": {"a": {"300 K": [0.17, 1.6, 12, null], "600 K": [0.16, 1.5, 12, null], "900 K": [0.15, 1.4, 12, null]}, "c": {"300 K": [0.15, 1.4, 12, null], "600 K": [0.14, 1.4, 11, null], "900 K": [0.13, 1.3, 11, null]}}, "fermi_level_above_the_conduction_band_bottom_eV": {"300 K": [-0.01, 0.09, 0.39, null], "600 K": [-0.08, 0.06, 0.38, null], "900 K": [-0.18, 0.02, 0.37, null]}, "conductivity_mass_in_electron_masses": {"300 K": [0.18, 0.19, 0.23, null], "600 K": [0.19, 0.19, 0.24, null], "900 K": [0.2, 0.2, 0.24, null]}, "seebeck_mass_in_electron_masses": {"300 K": [0.17, 0.17, 0.19, null], "600 K": [0.17, 0.18, 0.2, null], "900 K": [0.18, 0.18, 0.2, null]}, "highest_power_factor_over_relaxation_time_1e10_W_per_m_K2_s": {"300 K": 1.7, "600 K": 4.6, "900 K": 8.2}, "doping_at_that_power_factor_per_cm3": {"300 K": 6e+18, "600 K": 2e+19, "900 K": 4e+19}, "seebeck_coefficient_at_that_power_factor_microvolt_per_K": {"300 K": -138, "600 K": -135, "900 K": -134}, "gap_of_these_bands_eV": 1.94}, "ground_state": {"method": "r²SCAN", "program": "dft", "energy_above_hull_meV_per_atom": 40, "magnetic_order": "none"}, "notes_on_the_results": {"notes": ["The bands are r²SCAN's, corrected by a fit to HSE06's own levels at 43 k-points. Near the edges the fit misses a point that is left out of it by about 4 meV, on average.", "The bands have a gap of 1.94 eV, against a gap of 1.24 eV in r²SCAN with spin–orbit coupling.", "Within 0.3 eV of their bottom, the conduction bands have minima at Γ (one valley).", "A null Seebeck coefficient at one doping is where the Fermi level would lie over 0.5 eV beyond the gap, which wasn't calculated."]}, "run_times": {"this_property": ["r²SCAN+SOC single point with band energies, 2 runs (8 atoms, 75 k-points): 17 s (bands at 92 k-points) and 19 s (bands at 48 k-points) on 16 vCPUs (Intel Xeon).", "r²SCAN+SOC single point with band energies, 3 runs (8 atoms, 75 k-points): from 11 s (bands at 3 k-points) to 22 s (bands at 12 k-points) on 4 vCPUs (Intel Xeon), summing to 51 s.", "Gaussian-process model of a hybrid's correction to the bands, 3 runs: 1 to 2 s each on 4 vCPUs (AMD EPYC), summing to 5 s.", "HSE06+SOC single point with band energies, 2 runs (8 atoms, 75 k-points, light settings): 31 s (bands at 13 k-points) and 37 s (bands at 18 k-points) on 16 vCPUs (AMD EPYC).", "BoltzTraP2, band interpolation and Boltzmann transport (8 atoms, 12 bands, 145 irreducible k-points): 26 s on 4 vCPUs (AMD EPYC).", "BoltzTraP2, band interpolation and search for valleys (8 atoms, 12 bands, 145 irreducible k-points): 23 s on 4 vCPUs (AMD EPYC).", "Together these used 35 vCPU-minutes."]}}